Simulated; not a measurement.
{"formula": "BaCaPdAl", "space_group": "R3m", "property": "electric field gradients and quadrupole couplings", "method": {"name": "r²SCAN+rVV10", "program": "our DFT code", "known_error": "In our tests on 74 crystals, none a known magnet or with a U, 83 quadrupole couplings lay typically 10% from the measured ones, but small ones can be far off, and in four salts with nearly degenerate d orbitals Fe's Mössbauer splittings were mostly 1.6 to 3 times too large."}, "notes": ["The gradients are for atoms at rest. Vzz is the tensor's principal value of largest size. A coupling is the size of eQVzz/h, for the isotope's tabulated quadrupole moment Q (Stone, IAEA, INDC(NDS)-0833, 2021).", "The gradient at Pd is what is left of large parts that cancel. In our repeats of gradients over 0.3 × 10²¹ V/m² that passed our other checks, our DFT code's and VASP's sizes differed by over a quarter at 3 of 36 sites of Pd and 12 of 55 of Pt.", "The gradients are those of the magnetic state, whose order, uneven filling of the orbitals or slight distortion can give a site a gradient or an asymmetry that the structure's symmetry forbids. Where it makes a site's atoms differ, the largest is given. An NQR line leaves out the hyperfine field of that order, which would split it.", "The remaining notes are on the crystal's structure and ground state.", "r²SCAN+rVV10 can give a metal moments that are too large, or that the real one lacks, and can choose the wrong order."], "caution": "Some of these results are doubtful; see the notes after them.", "structure": {"cell": {"a": 4.335, "c": 24.468}, "sites": [["Ba", "3a", 0, 0, 0], ["Ca", "3a", 0, 0, 0.179], ["Pd", "3a", 0, 0, 0.4358], ["Al", "3a", 0, 0, 0.7649]], "relaxed_in": "r²SCAN+rVV10", "starting_structure": "a calculated one from the Alexandria database"}, "values": {"sites": {"Ba": {"Vzz_1e21_V_per_m2": -9.11, "asymmetry": 0.0, "isotope": "137Ba", "quadrupole_coupling_size_MHz": 52.0, "highest_NQR_line_MHz": 26.0}, "Ca": {"Vzz_1e21_V_per_m2": 0.25, "asymmetry": 0.0, "isotope": "43Ca", "quadrupole_coupling_size_MHz": 0.248, "highest_NQR_line_MHz": 0.053}, "Pd": {"Vzz_1e21_V_per_m2": 2.25, "asymmetry": 0.0, "isotope": "105Pd", "quadrupole_coupling_size_MHz": 35.8, "highest_NQR_line_MHz": 10.8}, "Al": {"Vzz_1e21_V_per_m2": 1.97, "asymmetry": 0.0, "Vzz_axis": "along c", "isotope": "27Al", "quadrupole_coupling_size_MHz": 7.0, "highest_NQR_line_MHz": 2.1}}}, "ground_state": {"method": "r²SCAN+rVV10", "program": "our DFT code", "energy_above_hull_meV_per_atom": 110, "magnetic_order": "ferromagnetic", "kind_of_order_is_decided_in_this_method": false}, "notes_on_the_results": {"notes": ["By Löwdin's projections, Al's p orbital along the axis of Vzz holds 0.82 electrons, and the two across it 0.75 each on average. These counts move charge from anions to cations, so they compare only between sites with like neighbours, and to about 0.03 electron. In our tests an imbalance of under 0.2 electron followed the gradient poorly.", "At Ba, Ca and Pd, a coarser mesh of k-points may change the gradient by up to a quarter, or by 0.04 × 10²¹ V/m² where it is small.", "The remaining notes are on the crystal's structure and ground state.", "The magnetic order is undecided, since no order with opposed spins was tried."]}, "run_times": {"this_property": ["Our DFT code, r²SCAN+rVV10 single point with electric field gradients, 2 runs (4 atoms, spin-polarised): 1.7 min (3,200 k-points) and 3.9 min (8,788 k-points) on 16 vCPUs (Intel Xeon).", "Our DFT code, r²SCAN+rVV10 single point (4 atoms, 1,728 k-points, spin-polarised): 88 s on 16 vCPUs (Intel Xeon).", "Together these used 1.9 vCPU-hours."]}}